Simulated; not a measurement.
{"formula": "RhF3", "space_group": "R-3c", "property": "Seebeck coefficient against doping and temperature", "of": {"carriers": "holes"}, "method": {"name": "Boltzmann equation at a constant relaxation time, on HSE06's bands with spin–orbit coupling, as our own script fitted them to its levels and r²SCAN's", "program": "The DFT code and BoltzTraP2 26.3.1"}, "notes": ["BoltzTraP2 interpolated the bands from 202 k-points that symmetry leaves distinct, and misses further points near the edges by about 2 meV.", "Each mass is that of one parabolic band with as many holes and the same conductivity or Seebeck coefficient.", "The values without an axis are for grains of all orientations side by side.", "While one sign of carrier conducts, the coefficient depends on how the relaxation time changes with energy, and not on its length. The second set of values has scattering in proportion to the density of states, which in doped crystals missed measurements by more, nearly always falling short, and sometimes had the wrong sign.", "Doping only moves the Fermi level in the static crystal's bands, which is crude at 10²¹ per cm³. Phonon drag and polarons are left out, and whether the crystal can be so doped or so heated isn't calculated.", "The remaining notes are on the crystal's structure and ground state.", "In our tests on compounds of Rh, Ir, Pd, Pt or Au with oxygen or a halogen, the gap in r²SCAN was typically 30 to 50% narrower than HSE06's, which may itself be too wide."], "caution": "Some of these results are doubtful; see the notes after them.", "structure": {"cell": {"a": 4.884, "c": 13.603}, "sites": [["Rh", "6b", 0, 0, 0], ["F", "18e", 0.3344, 0, 0.25]], "relaxed_in": "r²SCAN", "starting_structure": "a measured one from the Crystallography Open Database"}, "values": {"net_doping_per_cm3": [1e+18, 1e+19, 1e+20, 1e+21], "seebeck_coefficient_microvolt_per_K": {"300 K": [714, 517, 328, 185], "600 K": [844, 646, 449, 257], "900 K": [882, 684, 486, 288]}, "seebeck_coefficient_with_scattering_by_density_of_states_microvolt_per_K": {"300 K": [590, 392, 200, 49], "600 K": [743, 545, 349, 172], "900 K": [826, 628, 430, 242]}, "seebeck_coefficient_by_axis_microvolt_per_K": {"a": {"300 K": [713, 516, 327, 184], "600 K": [844, 646, 448, 257], "900 K": [882, 684, 486, 289]}, "c": {"300 K": [717, 519, 331, 188], "600 K": [845, 647, 449, 257], "900 K": [881, 683, 485, 287]}}, "conductivity_over_relaxation_time_1e18_per_ohm_m_s": {"300 K": [0.0059, 0.058, 0.56, 4.6], "600 K": [0.0036, 0.036, 0.36, 3.4], "900 K": [0.0028, 0.028, 0.28, 2.7]}, "conductivity_over_relaxation_time_by_axis_1e18_per_ohm_m_s": {"a": {"300 K": [0.0056, 0.056, 0.54, 4.4], "600 K": [0.0035, 0.035, 0.34, 3.2], "900 K": [0.0027, 0.027, 0.27, 2.6]}, "c": {"300 K": [0.0064, 0.063, 0.61, 5.1], "600 K": [0.004, 0.04, 0.4, 3.8], "900 K": [0.0031, 0.031, 0.31, 3.0]}}, "fermi_level_below_the_valence_band_top_eV": {"300 K": [-0.14, -0.08, -0.02, 0.05], "600 K": [-0.37, -0.25, -0.13, -0.01], "900 K": [-0.62, -0.44, -0.26, -0.08]}, "conductivity_mass_in_electron_masses": {"300 K": [4.8, 4.8, 5.0, 6.1], "600 K": [7.7, 7.7, 7.8, 8.3], "900 K": [10, 10, 10, 10]}, "seebeck_mass_in_electron_masses": {"300 K": [5.5, 5.6, 5.9, 8.4], "600 K": [7.6, 7.6, 7.6, 7.8], "900 K": [6.7, 6.8, 6.8, 6.7]}, "highest_power_factor_over_relaxation_time_1e10_W_per_m_K2_s": {"300 K": 16, "600 K": 22, "900 K": 23}, "doping_at_that_power_factor_per_cm3": {"300 K": 1e+21, "600 K": 1e+21, "900 K": 1e+21}, "seebeck_coefficient_at_that_power_factor_microvolt_per_K": {"300 K": 185, "600 K": 257, "900 K": 288}, "gap_of_these_bands_eV": 3.12}, "ground_state": {"method": "r²SCAN", "program": "dft", "energy_above_hull_meV_per_atom": 0, "magnetic_order": "none"}, "notes_on_the_results": {"notes": ["The bands are r²SCAN's, corrected by a fit to HSE06's own levels at 49 k-points. Near the edges the fit misses a point that is left out of it by about 3 meV, on average.", "The bands have a gap of 3.12 eV, against a gap of 1.36 eV in r²SCAN with spin–orbit coupling.", "Within 0.3 eV of their top, the valence bands have maxima at Γ (one valley).", "The highest power factor is sought among the dopings of 10¹⁷ to 10²¹ per cm³ that give the coefficient the carriers' own sign, and leave the Fermi level within 0.5 eV of the gap. At 300, 600 and 900 K it is still rising at one of those limits."], "on_the_method": {"known_error": "In our only tests with gaps over 1 eV in r²SCAN, on three oxides and TiCoSb, whose gaps reach 2.2 eV, it fell short of all 14 measured coefficients, typically by a third."}}, "run_times": {"this_property": ["r²SCAN+SOC single point with band energies, 3 runs (8 atoms, 100 k-points): from 10 s (bands at 49 k-points) to 13 s (bands at 99 k-points) on 16 vCPUs (AMD EPYC), summing to 34 s.", "r²SCAN+SOC single point with band energies, 2 runs (8 atoms, 100 k-points): 8 s (bands at 13 k-points) and 11 s (bands at 33 k-points) on 4 vCPUs (AMD EPYC).", "Gaussian-process model of a hybrid's correction to the bands, 3 runs: 1 to 2 s each on 4 vCPUs (AMD EPYC), summing to 4 s.", "HSE06+SOC single point with band energies, 2 runs (8 atoms, 4×4×4 k-mesh, light settings): 54 s (bands at 16 k-points) and 57 s (bands at 20 k-points) on 16 vCPUs (AMD EPYC).", "BoltzTraP2, band interpolation and Boltzmann transport (8 atoms, 9 bands, 202 irreducible k-points): 7 s on 4 vCPUs (AMD EPYC).", "BoltzTraP2, band interpolation and search for valleys (8 atoms, 9 bands, 202 irreducible k-points): 2 s on 4 vCPUs (AMD EPYC).", "Together these used 41 vCPU-minutes."]}}